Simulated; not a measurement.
{"formula": "ZrGe2", "space_group": "Cmcm", "property": "Seebeck coefficient against doping and temperature", "of": {"carriers": "holes"}, "method": {"name": "Boltzmann equation at a constant relaxation time, on HSE06's bands with spin–orbit coupling, as our own script fitted them to its levels and r²SCAN's", "program": "The DFT code and BoltzTraP2 26.3.1", "known_error": "In our tests on five undoped semimetals at 300 K, it had the wrong sign in two, and missed the measured coefficients by 8 to 79 μV/K, while it gave another, Fe₂VAl, a false gap of about 1 eV. In later tests with the DFT code on ScAs and WSi₂, whose bands overlap by over 1 eV, it had the right signs, and missed their small coefficients by up to 7 μV/K. Our only test on a doped crystal whose bands overlap by over 0.1 eV in r²SCAN was Cu₃SbSe₄, which is really a semiconductor, and there it missed measured coefficients by up to 370 μV/K."}, "notes": ["Each mass is that of one parabolic band with as many holes and the same conductivity or Seebeck coefficient. Those are of the holes alone, and count the undoped crystal's own among them.", "The values without an axis are for grains of all orientations side by side.", "While one sign of carrier conducts, the coefficient depends on how the relaxation time changes with energy, and not on its length. The second set of values has scattering in proportion to the density of states, which in doped crystals missed measurements by more, nearly always falling short, and sometimes had the wrong sign. Among undoped semimetals it had the measured sign in CoSi, NbP, NbAs, TaAs and ScAs, but on r²SCAN's bands not in Fe₂VAl.", "Doping only moves the Fermi level in the static crystal's bands, which is crude at 10²¹ per cm³. Phonon drag and polarons are left out, and whether the crystal can be so doped or so heated isn't calculated."], "caution": "Some of these results are doubtful; see the notes after them.", "values": {"seebeck_coefficient_microvolt_per_K": null}, "structure": {"cell": {"a": 3.815, "b": 15.235, "c": 3.77}, "sites": [["Zr", "4c", 0, 0.1062, 0.25], ["Ge", "4c", 0, 0.4425, 0.25], ["Ge", "4c", 0, 0.7496, 0.25]], "relaxed_in": "r²SCAN", "starting_structure": "a measured one from the Crystallography Open Database"}, "ground_state": {"method": "r²SCAN", "program": "dft", "energy_above_hull_meV_per_atom": 0, "magnetic_order": "none"}, "notes_on_the_results": {"notes": ["The interpolation misses further points by about 14 meV and puts a band edge 51 meV beyond every calculated level, which is more than our check allows. So the figures are only a guide, and aren't counted as this crystal's values.", "The bands are r²SCAN's, corrected by a fit to HSE06's own levels at 64 k-points. Near the edges the fit misses a point that is left out of it by about 7 meV, on average.", "The bands have an overlap of 0.82 eV, against an overlap of 0.72 eV in r²SCAN with spin–orbit coupling. A narrow gap or an overlap can change much with the method, and these results with it.", "Within 0.3 eV of their top, the valence bands have maxima at a point near k = (0.12, 1, 0) (2 valleys) and at a point near k = (0, 0, 0.11) (2 valleys, 0.16 eV lower). Here k is in the reciprocal axes of the conventional cell. Valleys with a barrier of under 15 meV between them count as one.", "BoltzTraP2 interpolated the bands from 814 k-points that symmetry leaves distinct, and misses further points in and around the overlap by about 14 meV.", "If the real crystal has a gap, even HSE06 may leave it too narrow or closed, since the structure was relaxed without one, which can move the bonds that set it.", "The undoped crystal's own electrons and holes change the coefficient by 10 μV/K or more up to 10²¹ per cm³ at 300 K, up to 10²¹ at 600 K and up to 10²¹ at 900 K, and the second set's often at heavier doping and lower temperature too. Those values, of which some even have their sign reversed, hang on the overlap, and on giving electrons and holes the same relaxation time.", "The undoped values hang on the overlap, and the coefficient above all on the assumption that electrons and holes have the same relaxation time. At 300, 600 and 900 K the two sets disagree even in its sign, so the bands alone don't settle it.", "No doping that was calculated gives the coefficient the carriers' own sign, so they have no power factor."]}, "run_times": {"this_property": ["r²SCAN+SOC single point with band energies, 11 runs (6 atoms, 448 k-points): from 10 s (bands at 9 k-points) to 17 s (bands at 128 k-points) on 16 vCPUs (AMD EPYC), summing to 2.6 min.", "Gaussian-process model of a hybrid's correction to the bands, 4 runs: 1 to 2 s each on 4 vCPUs (Intel Xeon), summing to 7 s.", "HSE06+SOC single point with band energies, 3 runs (6 atoms, 60 k-points, light settings): from 4.6 min (bands at 14 k-points) to 6.2 min (bands at 18 k-points) on 16 vCPUs (AMD EPYC), summing to 16 min.", "BoltzTraP2, band interpolation and Boltzmann transport (6 atoms, 7 bands, 814 irreducible k-points): 33 s on 4 vCPUs (Intel Xeon).", "BoltzTraP2, band interpolation and search for valleys (6 atoms, 7 bands, 814 irreducible k-points): 30 s on 4 vCPUs (Intel Xeon).", "Together these used 4.9 vCPU-hours."]}}